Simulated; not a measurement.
{"material": "A free film of monoclinic (P2₁/c) Hf0.5Zr0.5O2 with (001) faces, 6 layers of cations thick, at its crystal's own lattice, with 1 × (3 O replaced by 2 N) on each face of the cell", "series": ["A free film of monoclinic (P2₁/c) Hf0.5Zr0.5O2 with (001) faces, 6 layers of cations thick, at its crystal's own lattice, with both faces ended alike. What changes is the ending.", "A free film of a compound in the phase monoclinic (P2₁/c) with (001) faces, 6 layers of cations thick, at its crystal's own lattice, with 1 × (3 O replaced by 2 N) on each face of the cell. What changes is the compound.", "A free film of Hf0.5Zr0.5O2 with faces that come from the fluorite cube's {100}, 6 layers of cations thick, at its crystal's own lattice, with 1 × (3 O replaced by 2 N) on each face of the cell. What changes is the phase and its face."], "method": "Plane-wave PAW DFT in VASP 6.6.1, with static nuclei and a 600 eV cutoff, on a neutral periodic film of Hf6Zr6O18N4 with 14 Å of vacuum and a dipole correction. It was cut from the crystal's r²SCAN+rVV10 structure (indexed on a cell of 5.109, 5.208 and 5.269 Å at 90.0°, 99.2° and 90.0°), with a face of 5.109 × 5.208 Å at 90.0°. Hf and Zr fill alternate planes, which cross the film. Energies are on a 2×2 k-mesh that is shifted off Γ. Levels are on a 2×2 one with Γ, which can miss a band's edge, and so are HSE06's energies, as differences from r²SCAN+rVV10's. One-shot HSE06 is HSE06's energy and levels on r²SCAN+rVV10's orbitals, without self-consistency. There is no vibrational energy, substrate or electrode. The learned potential PET-MAD, with an electrostatic term of ours, relaxed 1313 arrangements of a face on 1 cut of the crystal, with the inside held, and then 31 whole films. It also relaxed 1 start made from the forms that like films take at another thickness or strain, in a smaller cell or in a like compound, or from its own with Hf and Zr exchanged. This film comes from such a start. With steps from PET-MAD, r²SCAN+rVV10 relaxed 3 structures, and this is the lowest that keeps the phase. The others ended +0.38 and +0.54 eV from it. No larger cell was searched, and no other phase unless this film or a like one fell into it. Every atom was free, with no symmetry. The other functionals' values are single points on that structure and on its crystal's. By our own marks, a film keeps its phase if at most a twentieth of its middle layers' bonds break, as few are new, and as vectors they lie within 0.42 Å of the crystal's on average. A bond that moves by over 1.2 Å counts as broken.", "known_errors": ["We have no measured energy for this sort of ending.", "The crystals' ionisation energies in HSE06, one-shot or self-consistent, against 9 from photoemission on oxides and GaN: 7% off on average (our mark is 10%), and 3 are too large in size; the changes between them are 71% off (mark 50%), and 24 of 27 go the right way. This missed our marks.", "A search with twice the effort, from another seed, found a lower form, by over 0.02 J/m², in 3 of 34 films with an ending or moved ions that keep their phase. The largest gain was 0.09 J/m², or 8% of their mean surface energy.", "The records give the forms so found, but a film with no such start may have missed as much.", "In PBEsol, Quantum ESPRESSO's energies for each area differ from VASP's by 1.1% on average, in 82 of our bare films.", "On average over the 306 of our bare Hf0.5Zr0.5O2 films that had both, one-shot HSE06 differs from self-consistent HSE06 by 0.2% in the energy for each area, +0.05 eV (+0.6%) in the ionisation energy and +0.13 eV (+2.4%) in the gap."], "thickness_at_the_crystal's_density_nm": 1.56, "r²SCAN+rVV10_phase": "Of the 42 bonds that its middle has as cut, it has broken 0, and it has made 0 new. As vectors they lie 0.18 Å from the crystal's. The coordination there is 6.8. So it keeps its phase.", "energies": {"about": "The film's energy over that of its crystal and the gases, for the area of its two faces, so it's their mean. The cell takes up 4 NH3 and gives off 6 H2O, as free molecules at 0 K.", "surface_energy_J_per_m2": {"r²SCAN+rVV10": 5.238, "r²SCAN": 4.941, "PBEsol": 4.57, "LDA": 5.095, "one-shot HSE06": 4.541, "HSE06": 4.539, "spread_as_percent_of_the_main_value": 13}, "the_compound's_usual_phase": "monoclinic (P2₁/c)", "the_film's_energy_over_that_phase's_crystal_and_the_gases_meV_per_cation": {"r²SCAN+rVV10": 1450.0, "r²SCAN": 1367.9, "PBEsol": 1264.8, "LDA": 1410.4, "one-shot HSE06": 1257.0, "HSE06": 1256.4}, "its_own_crystal's_part_of_that_meV_per_cation": {"r²SCAN+rVV10": 0.4, "r²SCAN": 0.3, "PBEsol": 0.1, "LDA": 0.3, "one-shot HSE06": 0.1, "HSE06": 0.1}, "coverage": "3.76 × (3 O replaced by 2 N) per nm²", "energy_of_the_change_from_the_bare_film_eV": {"for": "each (3 O replaced by 2 N)", "r²SCAN+rVV10": 5.503, "r²SCAN": 5.433, "PBEsol": 4.899, "LDA": 5.297, "one-shot HSE06": 4.979, "HSE06": 4.979, "methods_agree_on_the_sign": "yes"}}, "r²SCAN+rVV10_stress": {"about": "The film's stress beyond its crystal's, as the mean of its two faces. It's positive where a face would shrink, and x is along the cell's first axis.", "surface_stress_N_per_m": {"xx": -0.22, "yy": 5.09, "xy": -4.52}}, "levels_eV": {"the_top's_vacuum_over_the_bottom's": {"r²SCAN+rVV10": 0.04, "r²SCAN": 0.04, "PBEsol": 0.04, "LDA": 0.05, "HSE06": 0.05}, "about_the_edges": "Against the vacuum beside each face. The film's own edges are its last filled and first empty levels, wherever in the film they lie. The crystal's edges are those of the bulk, placed by the mean potential at the middle layers' cations, so they leave out surface states and confinement.", "the_film's_own_edges": {"r²SCAN+rVV10": {"top": {"ionisation_energy": 6.81, "electron_affinity": 3.43}, "bottom": {"ionisation_energy": 6.77, "electron_affinity": 3.38}, "gap": 3.38}, "one-shot HSE06": {"top": {"ionisation_energy": 7.42, "electron_affinity": 2.95}, "bottom": {"ionisation_energy": 7.37, "electron_affinity": 2.91}, "gap": 4.47}, "HSE06": {"top": {"ionisation_energy": 7.41, "electron_affinity": 3.03}, "bottom": {"ionisation_energy": 7.36, "electron_affinity": 2.98}, "gap": 4.39}}, "the_crystal's_edges": {"r²SCAN+rVV10": {"top": {"ionisation_energy": 8.01, "electron_affinity": 3.69}, "bottom": {"ionisation_energy": 7.97, "electron_affinity": 3.65}, "gap": 4.32}, "one-shot HSE06": {"top": {"ionisation_energy": 8.75, "electron_affinity": 3.24}, "bottom": {"ionisation_energy": 8.7, "electron_affinity": 3.19}, "gap": 5.51}, "HSE06": {"top": {"ionisation_energy": 8.73, "electron_affinity": 3.31}, "bottom": {"ionisation_energy": 8.68, "electron_affinity": 3.26}, "gap": 5.41}}, "change_in_the_crystal's_ionisation_energy_from_the_bare_film_as_the_faces'_mean": {"r²SCAN+rVV10": 0.31, "one-shot HSE06": 0.31, "HSE06": 0.32, "methods_agree_on_the_sign": "yes"}}, "r²SCAN+rVV10_structure": {"about": "Coordinations are Hoppe's effective ones, with their weighted bond lengths. An anion's charge is Bader's, with its hydrogens'. A face's anions are those down to 1.2 Å under its outer layer of cations.", "space_group_within_0.05_A": "P1", "its_cut_leaves_two_like_faces": true, "the_crystal": {"coordination": 6.7, "bond_A": 2.134, "bader_charge_e": 2.66, "anions": ["4 O on 3 cations at 2.09 Å, -1.31 e", "4 O on 4 cations at 2.20 Å, -1.36 e"]}, "layers_of_cations_from_the_top": {"coordination": [4.9, 6.0, 6.8, 6.8, 6.0, 4.9], "bond_A": [2.094, 2.133, 2.141, 2.141, 2.131, 2.094], "bader_charge_e": [2.47, 2.57, 2.67, 2.67, 2.57, 2.47]}, "spacings_between_them_A": [2.418, 2.607, 2.63, 2.612, 2.422], "their_changes_from_the_crystal's_percent": [-7.0, 0.2, 1.1, 0.4, -6.9], "each_face's_anions_and_any_foreign_ones_inside": {"top": ["2 N on 4 cations at 2.20 Å, -1.73 e", "2 O on 2 cations at 2.03 Å, -1.29 e"], "bottom": ["2 N on 4 cations at 2.20 Å, -1.73 e", "2 O on 2 cations at 2.03 Å, -1.29 e"]}, "cell_A": [[5.109, 0.0, 0.0], [0.0, 5.208, 0.0], [0.0, 0.0, 29.0]], "fractional_positions": {"O": "0.4564 0.2833 0.7584; 0.9493 0.7732 0.7356; 0.4406 0.2767 0.6729; 0.9323 0.8124 0.6177; 0.5499 0.2546 0.5910; 0.4578 0.7526 0.5849; 0.0722 0.2191 0.5718; 0.0173 0.6998 0.5241; 0.6339 0.2466 0.5036; 0.5462 0.7578 0.4961; 0.1678 0.2995 0.4769; 0.1128 0.7929 0.4297; 0.7241 0.2527 0.4148; 0.6304 0.7503 0.4086; 0.2551 0.1961 0.3829; 0.7537 0.7192 0.3271; 0.2369 0.2102 0.2637; 0.7275 0.7171 0.2416", "Hf": "0.2241 0.5068 0.7187; 0.2531 0.0329 0.6302; 0.3315 0.4597 0.5380; 0.4190 0.0398 0.4473; 0.4996 0.4764 0.3598; 0.5046 0.9408 0.2823", "Zr": "0.6857 0.0540 0.7187; 0.6963 0.5217 0.6404; 0.7686 0.9660 0.5528; 0.8549 0.5447 0.4622; 0.9376 0.9679 0.3695; 0.9682 0.4882 0.2799", "N": "0.4521 0.7761 0.6808; 0.9541 0.2836 0.6791; 0.2420 0.7081 0.3206; 0.7310 0.2215 0.3189"}}, "run_times": ["a search of the faces with the learned potential PET-MAD, 5 runs (34 to 36 atoms): 169 to 800 s each on 16 vCPUs (AMD EPYC, Intel Xeon).", "relaxations with the learned potential PET-MAD, 3 runs (34 to 36 atoms): 31 to 47 s each on 8 vCPUs (AMD EPYC).", "a film's PBEsol single point in Quantum ESPRESSO (36 atoms): 506 s on 16 vCPUs (AMD EPYC).", "a crystal's PBEsol single point in Quantum ESPRESSO (12 atoms): 38 s on 8 vCPUs (AMD EPYC)."]}